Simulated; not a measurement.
{"formula": "VPd15Sn4", "space_group": "P4/mmm", "property": "relaxed structure and formation energy", "method": {"name": "r²SCAN", "program": "dft", "known_error": "On magnetic metals in our tests, it missed measured formation enthalpies by 0.08 eV per atom and volumes by 2% on average. Its competing phases and elements may have used any of our builds. Put on one zero, their energies agreed within 0.13 meV per atom in nine of ten, but about one magnetic run in fifty ended in another state."}, "notes": ["A learned potential took the relaxation's first steps, and DFT finished it. No distortion of lower symmetry was looked for, except any that an order of spins or orbitals brings, so the crystal may be unstable against one.", "The values with spin–orbit coupling rest on a further run, with no atom moved and the spins started along c. All the others leave it out.", "The hull is built from a list of measured and predicted phases of these elements, in the same method. Most of those were relaxed by a learned potential and then loosely by DFT, which in a few left the potential's cell as it was.", "In our tests the cohesive energies of 22 transition metals missed by 0.4 eV per atom on average, and a compound carries its elements' errors in proportion.", "The states at the Fermi level are averaged over about 0.1 eV.", "A label such as Pd1 counts that element's sites, in the structure's order.", "The formation energy is relative to bcc V, fcc Pd (ferromagnetic in r²SCAN, unlike the real metal; the moments lower that metal by about 10 meV per Pd atom) and grey Sn.", "Our list of phases has no other structure of this formula, so none was compared.", "r²SCAN puts grey tin, the reference for Sn, about 0.1 eV per atom too far below white tin, the metal (against the real difference in Mehl et al., arXiv:2010.07168). So a metal's formation energy can be about 0.1 eV too high for each Sn atom, as our fit to measured intermetallics also finds, with a wide scatter. That changes its energy above the hull only where elemental Sn is a competing phase.", "r²SCAN can give a metal moments that are too large, or that the real one lacks, and can choose the wrong order."], "structure": {"cell": {"a": 3.98, "c": 19.863}, "sites": [["V", "1a", 0, 0, 0], ["Pd", "1c", 0.5, 0.5, 0], ["Pd", "2e", 0, 0.5, 0.5], ["Pd", "2h", 0.5, 0.5, 0.1958], ["Pd", "2h", 0.5, 0.5, 0.3984], ["Pd", "4i", 0, 0.5, 0.0943], ["Pd", "4i", 0, 0.5, 0.2972], ["Sn", "2g", 0, 0, 0.1968], ["Sn", "2g", 0, 0, 0.399]], "relaxed_in": "r²SCAN", "before_relaxation": {"source": "a calculated one from the Alexandria database", "space_group": "P4/mmm", "cell": {"a": 4.009, "c": 20.072}, "sites": [["V", "1a", 0, 0, 0], ["Pd", "1c", 0.5, 0.5, 0], ["Pd", "2e", 0, 0.5, 0.5], ["Pd", "2h", 0.5, 0.5, 0.1951], ["Pd", "2h", 0.5, 0.5, 0.3982], ["Pd", "4i", 0, 0.5, 0.0931], ["Pd", "4i", 0, 0.5, 0.297], ["Sn", "2g", 0, 0, 0.1969], ["Sn", "2g", 0, 0, 0.3991]]}}, "values": {"formation_energy_eV_per_atom": -0.454, "energy_above_hull_meV_per_atom": 1, "cohesive_energy_eV_per_atom": 4.42, "band_gap_eV": 0.0, "states_at_fermi_level_per_eV_per_atom": 0.21, "unenhanced_sommerfeld_coefficient_mJ_per_K2_per_mol_of_atoms": 0.5, "density_g_per_cm3": 11.2, "volume_Å3_per_atom": 15.73, "magnetic_order": "antiferromagnetic", "kind_of_order_is_decided_in_this_method": true, "net_moment_μB_per_formula_unit": 0.0, "formation_energy_with_spin_orbit_eV_per_atom": -0.45, "band_gap_with_spin_orbit_eV": 0.0, "states_at_fermi_level_with_spin_orbit_per_eV_per_atom": 0.22, "dimensions_of_bonding": 3, "is_polar": false, "nearest_neighbours_Å": {"Pd–Pd": 2.73, "V–Pd": 2.73, "Pd–Sn": 2.81}, "neighbours": {"V": "12 Pd (8 at 2.73 and 4 at 2.81 Å) [cuboctahedron]", "Pd1": "8 Pd at 2.73 Å and 4 V at 2.81 Å [cuboctahedron]", "Pd2, Pd3, Pd4 and Pd6": "8 Pd at 2.81 to 2.83 Å and 4 Sn at 2.81 to 2.84 Å [cuboctahedron]", "Pd5": "2 V at 2.73 Å, 8 Pd (2 at 2.73, 4 at 2.81 and 2 at 2.83 Å) and 2 Sn at 2.85 Å [cuboctahedron]", "Sn1 and Sn2": "12 Pd at 2.81 to 2.85 Å [cuboctahedron]"}, "shortest_distances_of_other_pairs_Å": {"V–Sn": 3.91, "V–V": 3.98, "Sn–Sn": 3.98}, "lowest_mixture_of_other_formulas": [{"formula": "Pd3Sn", "space_group": "Pm-3m", "share_of_atoms": 0.8, "formation_energy_eV_per_atom": -0.5, "structure_is_from": "the Materials Project"}, {"formula": "VPd3", "space_group": "I4/mmm", "share_of_atoms": 0.2, "formation_energy_eV_per_atom": -0.278, "structure_is_from": "the Materials Project"}], "energy_above_that_mixture_meV_per_atom": 1}, "notes_on_the_results": {"notes": ["The relaxed crystal is itself among the listed phases, one from Alexandria."]}, "run_times": {"relaxation_and_ground_state": ["The learned potential PET-OMat, first guess at the structure, which DFT may not use (20 atoms): 10 s on 4 vCPUs (AMD EPYC).", "r²SCAN single point, 2 runs (spin-polarised): 3 s (20 atoms, 32 k-points) and 8 s (40 atoms, 392 k-points) on one H100 GPU.", "r²SCAN single point, 10 runs (light settings): from 23 s (20 atoms, 144 k-points) to 6.1 min (40 atoms, 72 k-points, spin-polarised) on 4 vCPUs, summing to 21 min.", "r²SCAN single point, 2 runs (20 atoms, spin-polarised): 70 s (784 k-points) and 1.8 min (676 k-points) on 16 vCPUs (AMD EPYC).", "r²SCAN relaxation (20 atoms, 128 k-points, spin-polarised, 5 steps): 5 s on one H100 GPU.", "r²SCAN single point with band energies (40 atoms, 392 k-points, bands at 53 k-points, spin-polarised): 9 s on one H100 GPU.", "r²SCAN single point with density of states (40 atoms, 25 k-points, 200-point k-mesh for the density of states, spin-polarised): 53 s on 16 vCPUs (AMD EPYC).", "r²SCAN+SOC single point with density of states (40 atoms, 25 k-points, 200-point k-mesh for the density of states): 2.1 min on 16 vCPUs (AMD EPYC).", "Together these used 3.0 vCPU-hours and 26 s of an H100."]}}